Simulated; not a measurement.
{"formula": "BaSrGe3", "space_group": "Cmmm", "property": "plasma frequency and Fermi velocity", "method": {"name": "r²SCAN", "program": "The DFT code and BoltzTraP2 26.3.1", "known_error": "In our tests on 28 metals, its plasma frequencies missed the measured ones by 13% in the median and were mostly too high, most of all in the magnets Fe and FeSn, at 1.7 and 2.6 times the measured."}, "notes": ["BoltzTraP2 interpolated the bands from 292 irreducible k-points. The sums over the Fermi surface are at 300 K, without spin–orbit coupling. The plasma frequency is Drude's, unscreened. All electrons are taken to have one mean free path λ, which isn't calculated. Correlations that make electrons heavier are left out."], "caution": "Some of these results are doubtful; see the notes after them.", "values": {"plasma_frequency_eV": 2.05, "rms_fermi_velocity_1e5_m_per_s": 4.71, "resistivity_times_mean_free_path_1e-16_ohm_m2": 57.8, "lowest_plasma_frequency_eV": 0.74, "highest_plasma_frequency_eV": 3.38, "resistivity_times_mean_free_path_along_best_axis_1e-16_ohm_m2": 22.3, "resistivity_times_mean_free_path_along_worst_axis_1e-16_ohm_m2": 293}, "structure": {"cell": {"a": 9.097, "b": 15.071, "c": 4.525}, "sites": [["Ba", "2a", 0, 0, 0], ["Ba", "2b", 0.5, 0, 0], ["Sr", "4e", 0.25, 0.25, 0], ["Ge", "4j", 0, 0.1688, 0.5], ["Ge", "8q", 0.239, 0.0843, 0.5]], "relaxed_in": "r²SCAN", "starting_structure": "a calculated one from the Alexandria database"}, "ground_state": {"method": "r²SCAN", "program": "dft", "energy_above_hull_meV_per_atom": 91, "magnetic_order": "none"}, "notes_on_the_results": {"notes": ["The plasma frequency is 3.38 eV along c, 0.78 along a and 0.74 along b, with a root mean square of 2.05. On their own k-mesh, these sums have 0.22 states per eV and atom at the Fermi level.", "The resistivity times λ is 22.3 × 10⁻¹⁶ Ω m² along c, 279 along a and 293 along b, with a harmonic mean of 57.8.", "Its free electrons move almost only along one direction. Such a metal often opens a gap by a Peierls distortion, which needs a larger cell or less symmetry than the relaxation allows.", "The remaining notes are on the crystal's structure and ground state.", "Another structure of this formula, one from Alexandria in space group Cmcm, lies 37 meV per atom below the crystal."]}, "run_times": {"this_property": ["r²SCAN single point with band energies, 5 runs (10 atoms, 144 k-points): from 6 s (bands at 48 k-points) to 33 s (bands at 292 k-points) on 16 vCPUs, summing to 93 s.", "BoltzTraP2, band interpolation and Boltzmann transport, 3 runs (10 atoms, 5 bands): from 2 s (48 irreducible k-points) to 3 s (292 irreducible k-points) on 4 vCPUs (Intel Xeon), summing to 7 s.", "Together these used 25 vCPU-minutes."]}}